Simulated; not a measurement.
{"formula": "YIr2Al2", "space_group": "P4/nmm", "property": "orbital make-up of the electronic states", "method": {"name": "r²SCAN, with Löwdin's projections of the states", "program": "our DFT code", "known_error": "In our tests on 61 crystals, our DFT code and VASP agreed within 0.05 eV on a centre and 1 point on a share nine times in ten, but another choice of orbitals often changes a share by 10 to 60% of itself, and typically moves a centre by 0.1 eV, or by 0.3 for an early metal's d and 0.7 for a metal's p."}, "notes": ["Our DFT code projects the states on free atoms' orbitals, made orthogonal by Löwdin's method, and our own script averages over energy, so counts and shares are approximate.", "A shell's centre is the mean energy of the middle 80% of its filled states, over all its element's atoms, and its marks are the means around their 10% and 90% points. Its count includes its share of the bonds, so a formally empty shell has one too.", "Energies are from the Fermi level, and states are counted down to −12 eV, or −17 for Y 4d and Al 3p. A shell may have gaps between its marks, so its centre is a mean and needn't be a level. Weight in a distant band can pull a mark far out, and the centre too.", "Densities of states are of both spins, and are converged to about 5%, except beside narrow peaks and in dips. Those at the Fermi level are averaged over about 0.1 eV, so beside a steep edge they take in its tail.", "The rest of the states lies in shells that aren't named, such as most elements' outer s, or in no orbital, as between the atoms. Most metals' empty p shells aren't projected on, so their neighbours' counts and shares take in part of that weight.", "The d shell of Y is wide enough to take in part of the neighbours' states, so its weight in the filled states and at the Fermi level can be too high.", "These states are calculated without spin–orbit coupling, which would split Ir 5d."], "structure": {"origin_choice": 2, "cell": {"a": 4.219, "c": 10.022}, "sites": [["Y", "2c", 0.25, 0.25, 0.2354], ["Ir", "2a", 0.75, 0.25, 0], ["Ir", "2c", 0.25, 0.25, 0.6331], ["Al", "2b", 0.75, 0.25, 0.5], ["Al", "2c", 0.25, 0.25, 0.8771]], "relaxed_in": "r²SCAN", "starting_structure": "a calculated one from the Alexandria database"}, "values": {"filled_shells": {"Y 4d": {"electrons_per_atom": 1.8, "centre_eV": -2.95, "lower_mark_eV": -6.3, "upper_mark_eV": -0.4}, "Ir 5d": {"electrons_per_atom": 8.2, "centre_eV": -2.89, "lower_mark_eV": -4.8, "upper_mark_eV": -1.5}, "Al 3p": {"electrons_per_atom": 2.1, "centre_eV": -3.61, "lower_mark_eV": -6.7, "upper_mark_eV": -0.7}}, "states_at_the_fermi_level_per_eV_per_atom": 0.41, "mean_states_per_eV_per_atom_in_ranges_from_the_fermi_level": {"−1.5 to 0 eV": 0.44, "−0.3 to 0 eV": 0.44, "0 to 0.3 eV": 0.44, "0 to 1.5 eV": 0.48}, "shares_at_the_fermi_level_percent": {"Al 3p": 32, "Ir 5d": 30, "Y 4d": 25, "the rest": 13}, "states_at_the_fermi_level_per_eV_per_atom_of_its_element": {"Y 4d": 0.51, "Ir 5d": 0.3, "Al 3p": 0.33}}, "ground_state": {"method": "r²SCAN", "program": "our DFT code", "energy_above_hull_meV_per_atom": 35, "magnetic_order": "none"}, "notes_on_the_results": {"notes": ["Within 1.5 eV of the Fermi level the density of states, per eV and atom and averaged over about 0.1 eV, is highest (0.93) at the lower end of that range. Within 1.5 eV of the Fermi level it is lowest (0.30) at +1.30 eV."]}, "run_times": {"this_property": ["Our DFT code, r²SCAN single point with density of states (10 atoms, 324 k-points, 1,792-point k-mesh for the density of states): 13 s on 16 vCPUs (AMD EPYC)."]}}